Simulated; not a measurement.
{"formula": "ScSb3Te6", "space_group": "R-3m", "property": "point defect", "of": {"defect": "interstitial H"}, "method": {"name": "HSE06 supercell at one k-point, with the atoms relaxed from where r²SCAN+rVV10 left them after a search in PBEsol, and corrected for its size, with r²SCAN+rVV10's changes of energy in a larger supercell of 120 atoms", "program": "VASP 6.6.1, with our DFT code for the band gap and the permittivities, and pydefect 0.10.1 for the correction", "known_error": "Hydrogen's levels were 0.09 eV from measured ones on average in eight semiconductors; those tests had no larger supercell and no relaxation in the hybrid."}, "notes": ["Charges from +1 to −1 were calculated, in a supercell of 60 atoms whose images lie 11.5 Å apart. There, at one mean-value k-point, away from Γ, VASP relaxed 25 defect structures with PBEsol, and then, with r²SCAN+rVV10, the best at each charge that the defect held. A relaxation stops, often at its first step in the second functional, once it is predicted to gain under 4 meV more in the first or 8 meV in the second, and that gain is counted. One that runs out of steps may have up to 50 meV left. The size correction (after Kumagai and Oba) uses a static permittivity of 17 to 76 by axis.", "Only its likeliest places were calculated, so a lower one may have been missed. Only the nearest neighbours are listed, so longer bonds may be left out.", "The remaining notes are on the crystal's structure and ground state.", "Without spin–orbit coupling, a narrow gap in r²SCAN+rVV10 of a compound of Sb, Te, Hg or Tl can be too wide as well as too narrow."], "values": {"host_band_gap_eV": 1.02, "stable_charges": [1, -1], "transition_levels": [{"charges": "+1/-1", "above_valence_band_eV": 0.74, "below_conduction_band_eV": 0.28}]}, "structure": {"cell": {"a": 8.486, "c": 31.159}, "sites": [["Sc", "6c", 0, 0, 0.3897], ["Sb", "18h", 0.166, 0.834, 0.9348], ["Te", "3a", 0, 0, 0], ["Te", "6c", 0, 0, 0.2133], ["Te", "9e", 0.5, 0, 0], ["Te", "18h", 0.1575, 0.8425, 0.5524]], "relaxed_in": "r²SCAN+rVV10", "starting_structure": "an ordered model of a disordered alloy, made by putting other elements into a structure from the Materials Project or the Crystallography Open Database and relaxing it with the learned potential PET-OMat"}, "ground_state": {"method": "r²SCAN+rVV10", "program": "our DFT code", "energy_above_hull_meV_per_atom": 8, "magnetic_order": "none"}, "notes_on_the_results": {"notes": ["VASP then relaxed the perfect cell and three of the defect's structures in HSE06, on the same lattice but without dispersion forces. The perfect cell's atoms moved by up to 0.07 Å, which gained 0.12 eV, and the defect's structures were given the same moves beforehand. The valence-band top is the perfect cell's highest level, moved by r²SCAN's step from its k-point to the true top. The gap of 1.02 eV is HSE06's by our DFT code on r²SCAN's structure, plus the 0.04 eV by which relaxing widened it at the cell's k-point. These values leave out spin–orbit coupling, which narrows the ground state's gap by 0.08 eV.", "With r²SCAN+rVV10, VASP also relaxed the states that are stable or nearly so in a larger supercell, of 120 atoms whose images lie 16.6 Å apart, and corrected them likewise. That changed their energies by −0.01 eV at +1, −0.20 eV at 0 and +0.09 eV at −1. HSE06 wasn't run in that cell, and its energies at those charges are given the same changes.", "As the Fermi level rises through the gap, the defect's charge goes from +1 to −1. (+1/−1) lies 0.74 eV above the valence-band top and 0.28 eV below the conduction-band bottom. It takes more than one electron at once (negative U), and there the charge 0 lies 0.27 eV higher by a hydrogen-like estimate.", "Counting from the valence-band top, the study from r²SCAN+rVV10's energies, in HSE06's gap of 0.98 eV on r²SCAN's structure, has (+1/−1) at 0.65 eV.", "At a charge of +1, it has 1 Te at 1.71 Å. At a charge of −1, it has 1 Sc at 1.93 Å and 1 Sb at 2.01 Å.", "The defect's own relaxation in HSE06 gained 0.06 eV at +1, 0.02 eV at 0 and 0.02 eV at −1.", "From H₂ gas at 1000 K and 1 bar, whatever else that would form, H⁺ costs 0.97 eV with the Fermi level at the valence-band top."]}, "run_times": {"this_property": ["Our DFT code, r²SCAN single point (20 atoms, 16 k-points): 10 s on 4 vCPUs (AMD EPYC).", "Our DFT code, r²SCAN single point (20 atoms, 108 k-points): 12 s on 16 vCPUs (AMD EPYC).", "Our DFT code, r²SCAN single point with band energies, 2 runs (20 atoms, 49 k-points): 12 s (bands at 19 k-points) and 15 s (bands at 39 k-points) on 16 vCPUs (AMD EPYC).", "Our DFT code, r²SCAN single point with band energies (20 atoms, 36 k-points, bands at 4 k-points): 14 s on 4 vCPUs (AMD EPYC).", "Our DFT code, HSE06 single point with band energies (20 atoms, 25 k-points, bands at 4 k-points): 2.4 min on 32 vCPUs (AMD EPYC).", "Our DFT code, r²SCAN DFPT Γ-point phonons, permittivity and Born charges with their ground state (20 atoms, 49 k-points, 196-point k-mesh for the density and further k-points of its own for the field's response): 9.3 min on 16 vCPUs (AMD EPYC).", "pydefect, finite-size charge corrections, 28 runs: 2 to 3 s each on 4 vCPUs, summing to 64 s.", "Its runs, timed or not, include those on the perfect crystal, and the semilocal search for the defect's structures."]}}